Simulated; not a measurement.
{"formula": "Bi2Ge3Te6", "space_group": "R3m", "property": "surface energy and work function", "of": {"face": "(0 1 -1 5)", "terminations": ["Ge, with Te at 0.38 Å, Te at 0.80 Å, Bi at 1.06 Å and Te at 1.15 Å beneath it as cut", "Ge, with Te at 0.38 Å, Te at 0.80 Å, Bi at 1.06 Å and Ge at 1.37 Å beneath it as cut"]}, "method": {"name": "r²SCAN+rVV10 on a slab", "program": "dft", "known_error": "In our r²SCAN tests, work functions were 0.2 eV too low on average and up to 0.7 (37 faces of 16 crystals), and five elements' mean surface energies within 21% of measurement; compounds' are untested."}, "notes": ["The surface stress is rough: in our test on one face of a metal, it went from 0.8 to 1.9 N/m with the mesh and the thickness.", "Layers, chains or molecules can stay where the learned potential left them, with forces under the limit, so the outer atoms' moves are unsure.", "The cut breaks 8.4 Ge–Te (2.81 to 3.29 Å) and 4.2 Bi–Te (3.04 to 3.25 Å) bonds per nm², for the two new faces together.", "The slab's two sides differ, so its energy and stress are their means, and any pair of numbers is in the order of the terminations.", "The slab is bare and stoichiometric. A learned potential (PET-OMat) chose its cut and starting positions, from which r²SCAN+rVV10 relaxed it, with its middle held. A reconstruction may have been missed, and no other thickness was tried.", "The values leave out spin–orbit coupling.", "The remaining notes are on the crystal's structure and ground state.", "A real form can lie above another if it is made at high pressure or temperature. DFT can also misrank two forms, as r²SCAN puts rutile above anatase, and hcp Co above bcc."], "caution": "The crystal's structure or ground state is in some doubt; see the notes after the results.", "values": {"mean_surface_energy_J_per_m2": 0.42, "work_function_eV": [4.6, 4.52], "mean_tensile_surface_stress_averaged_over_directions_N_per_m": 0.6, "outer_atoms_move_out_from_slab_middle_A": [{"Ge": -0.28}, {"Ge": -0.3}]}, "structure": {"cell": {"a": 4.242, "c": 64.659}, "sites": [["Bi", "3a", 0, 0, 0], ["Bi", "3a", 0, 0, 0.2679], ["Ge", "3a", 0, 0, 0.4504], ["Ge", "3a", 0, 0, 0.5398], ["Ge", "3a", 0, 0, 0.7281], ["Te", "3a", 0, 0, 0.0831], ["Te", "3a", 0, 0, 0.185], ["Te", "3a", 0, 0, 0.3615], ["Te", "3a", 0, 0, 0.6343], ["Te", "3a", 0, 0, 0.8051], ["Te", "3a", 0, 0, 0.9067]], "relaxed_in": "r²SCAN+rVV10", "starting_structure": "a calculated one from the Materials Project", "slab": {"atoms": 33, "thickness_A": 10.6, "surface_cell": {"a": 4.24, "b": 22.51, "gamma": 84.6}}}, "ground_state": {"method": "r²SCAN+rVV10", "program": "dft", "energy_above_hull_meV_per_atom": 58, "magnetic_order": "none"}, "notes_on_the_results": {"notes": ["Another cut of this face gives 0.45 J/m², as the mean of its two sides.", "The remaining notes are on the crystal's structure and ground state.", "Another structure of this formula, one built by analogy with a form of Ge₃As₂Te₆, in space group R-3m, lies 15 meV per atom below the crystal.", "The ground state's bands, in r²SCAN+rVV10, touch or overlap only slightly, and that functional can close a real gap."]}, "run_times": {"this_property": ["The learned potential PET-OMat, first guess at the structure, which DFT may not use (11 atoms): 10 s on 4 vCPUs (Intel Xeon).", "The learned potential PET-OMat, screening and relaxations of candidate slabs, 3 runs (at most 112 atoms): from 67 s (1 face) to 4.6 min (15 faces) on 16 vCPUs, summing to 7.1 min.", "r²SCAN+rVV10 relaxation in a fixed cell, 6 runs (cell with vacuum): from 51 s (11 atoms, 81 k-points, 4 steps) to 93 min (66 atoms, 10 k-points, 8 steps) on 16 vCPUs (AMD EPYC), summing to 3.1 h.", "r²SCAN+rVV10 single point, 9 runs: from 20 s (11 atoms, 169 k-points, cell with vacuum) to 10 min (22 atoms, 399 k-points) on 16 vCPUs (AMD EPYC), summing to 32 min.", "r²SCAN+rVV10 single point (66 atoms, 21 k-points, cell with vacuum): 15 min on 32 vCPUs (AMD EPYC).", "r²SCAN+rVV10 single point with band energies (11 atoms, 169 k-points, bands at 16 k-points, cell with vacuum): 19 s on 16 vCPUs (AMD EPYC).", "Together these used 69 vCPU-hours.", "These runs were for 6 cuts of its faces together."]}}